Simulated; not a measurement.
{"formula": "LiGdS2", "space_group": "I4_1/amd", "property": "refractive index and optical absorption", "method": {"name": "r²SCAN by independent particles, moved to HSE06's gap, without excitons, local fields, phonons or spin–orbit coupling", "program": "dft", "known_error": "We have no test on magnets, and in our tests on 54 other crystals with direct gaps over 1.2 eV, it missed the refractive index measured below the gap by 3% on average."}, "notes": ["In a magnet one shift for all transitions is crude, and those within an ion's own shell, which colour many such crystals, are missing. r²SCAN misplaces the f levels of Gd, so the transitions from or to them are unreliable.", "The onsets share the error of HSE06's gap. In our tests on 150 semiconductors to which it gave 1 to 4 eV, HSE06 missed the measured gap by 0.3 eV on average, and was up to about 1 eV too narrow in ionic ones.", "The remaining notes are on the crystal's structure and ground state.", "The gap in r²SCAN is typically 20 to 30% too narrow, by our tests.", "r²SCAN can choose the wrong magnetic order, or give one to a crystal that really has none."], "caution": "Some of these results are doubtful; see the notes after them.", "values": {"refractive_index_at_long_wavelengths": 2.36, "electronic_permittivity": 5.58, "refractive_index_at_589_nm": 2.5, "refractive_index_at_589_nm_by_polarisation": {"across c": 2.51, "along c": 2.48}, "birefringence_at_long_wavelengths": 0.019, "birefringence_at_589_nm": 0.028, "abbe_number": 13, "onset_of_direct_absorption_at_1_per_μm_eV": 3.52, "onset_above_band_gap_eV": 0.57, "onset_of_direct_absorption_at_10_per_μm_eV": 3.67, "direct_absorption_at_589_nm_per_μm": 0, "efficiency_of_an_ideal_solar_cell_0.5_μm_thick_by_direct_absorption_percent": 1.4}, "structure": {"origin_choice": 2, "cell": {"a": 5.485, "c": 11.28}, "sites": [["Li", "4a", 0, 0.75, 0.125], ["Gd", "4b", 0, 0.25, 0.375], ["S", "8e", 0, 0.25, 0.1306]], "relaxed_in": "r²SCAN", "starting_structure": "a guess, made by putting other elements into another crystal's structure, and relaxing or resizing it with learned potentials"}, "ground_state": {"method": "r²SCAN", "program": "dft", "energy_above_hull_meV_per_atom": 0, "magnetic_order": "antiferromagnetic"}, "notes_on_the_results": {"notes": ["Every transition is moved up by 0.49 eV, which makes the least direct gap 2.94 eV, as in HSE06. That is also its band gap.", "The transition across r²SCAN's least direct gap is forbidden or nearly so: its Kane energy 2|p|²/m is under 0.01 eV. The first transition at that point whose mean Kane energy is 1 eV or more lies 0.68 eV higher.", "Direct absorption that is under 1 per μm, but can still matter in a thick piece, begins at the least direct gap of 2.94 eV.", "Some polarisation reaches 1 per μm at 3.45 eV, and at 3.59 eV all of them do, a spread of 0.15 eV. By axis, it is first reached at 3.59 eV across c and 3.45 eV along c.", "Up to 10 eV, the mean ε₂, smoothed by 0.1 eV, has peaks of 6.5 at 4.2 eV, 8.9 at 6.3 eV and 8.3 at 7.9 eV.", "Sunlight (AM1.5G) offers 2.2 mA/cm² above the band gap of 2.94 eV, of which a film 500 nm thick on a mirror, with no reflection at its front, absorbs 0.6. With only the radiative loss of a perfect absorber with that gap, a film's efficiency would be 1.4%.", "The order of its spins splits polarisations that the given structure makes alike, so the spread of the onsets is unsure, and the birefringence may owe something to that order."]}, "run_times": {"this_property": ["HSE06 single point with band energies (16 atoms, 3×3×3 k-mesh, bands at 7 k-points, spin-polarised): 52 s on 16 vCPUs (Intel Xeon).", "PBEsol+U single point (16 atoms, 8 k-points, spin-polarised): 11 s on 4 vCPUs (Intel Xeon).", "HSE06 single point (16 atoms, 3×3×3 k-mesh, spin-polarised): 29 s on 16 vCPUs (Intel Xeon).", "r²SCAN single point with independent-particle optics (16 atoms, 128 k-points, 64-point k-mesh for the optics, 179 bands, k·p interpolation between the k-points, spin-polarised): 3.2 min on 16 vCPUs (Intel Xeon).", "r²SCAN single point with independent-particle optics (16 atoms, 128 k-points, 1 k-point for the optics, 75 empty bands, spin-polarised): 35 s on 16 vCPUs (Intel Xeon).", "Together these used 83 vCPU-minutes."]}}